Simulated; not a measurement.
{"property": "adsorption energy", "adsorbate": "aniline", "adsorbate_name": "aniline", "adsorbate_formula": "C6H7N", "surface": "bare Cu(111)", "series": ["Adsorption of ammonia and the primary amines, RNH2, on bare Cu(111), changing the group R", "Adsorption of substituted benzenes on bare Cu(111), changing the substituent", "Adsorption of aniline on the close-packed faces of bare metals, changing the metal", "Adsorption of aniline on bare Cu, changing the face", "Adsorption of aniline on the metals, nitrides and oxides that meet in selective deposition, changing the surface"], "definition": "The energy of the slab with one adsorbate, less those of the relaxed clean slab and the free adsorbate, so that a negative one means binding. It has no zero-point, thermal or spin–orbit term.", "method": "Plane-wave PAW DFT, with a dipole correction and Gaussian smearing of 0.2 eV, extrapolated to none. r²SCAN+rVV10 relaxed the slabs at a cutoff of 570 eV with a shifted 2×2 mesh, and their energies are single points with a shifted 4×4 mesh. rev-vdW-DF2 and vdW-DF2 each relaxed the lowest structure and its references again, with no search of its own (so a looser form may be lower in it) and with the slab scaled to its own lattice, at 510 eV (570 for vdW-DF2). The free adsorbate is in a box, at Γ with 0.01 eV of smearing, relaxed from a conformer that the learned potential OrbMol chose. The DFT code's cutoffs are the middle of a smooth edge, and its single points have its search for lower electronic states. The slab's runs have no spin.", "slab": "The slab was cut from the bulk crystal, with 4 atomic layers. The lowest 2 are held at the bulk's places. Its cell has 64 Cu, and one adsorbate on one side, which is 1.14 per nm².", "search": "The learned potential PET-MAD with D3 and another learned potential proposed poses from 240 starts and 64 further moves. DFT took a few steps in 10 trials, and went on to relax 5. The search was for the whole molecule, and didn't look for its reactions, whose products may lie much lower. Starts were put in contact, so a barrier may lie between the gas and a structure here.", "known_errors": "Against 16 measured energies of NH₃ and small organic molecules on Cu, Ag, Au and Pt, r²SCAN+rVV10 failed our check. It missed them by 0.22 eV on average (31% of their mean), always binding too strongly, and changes between like cases by 0.22 eV (42%). The other methods' errors in the energies were 11% in rev-vdW-DF2, 34% in vdW-DF2 and 55% in RPBE (4 cases). Against the RPA on its own structures, on Cu, Ru, Mo and TiN, r²SCAN+rVV10 bound molecules more strongly by 0.42 eV on average (44%, in 38 cases), and atoms and radicals by 0.45 eV (12%, in 17). rev-vdW-DF2 did so by 21% and 13%. In 70 random cases, two searches that were at least as thorough as this one differed by over 0.05 eV in five (by up to 1.2 eV, or about 50%), and in a sixth only one of them found a minimum with the molecule whole. So a lower structure is missed in a few per cent or more. In 25 cases, 1.3 to 2 times the area moved the energy by 0.02 eV on average (1%), and 0.19 at most. On ten metallic faces two more held layers moved CO's and O's energies by 0.06 eV on average (2%), and by 0.13 at most.", "adsorption_energy_eV": {"r²SCAN+rVV10": -1.17, "rev-vdW-DF2": -0.91, "vdW-DF2": -0.66}, "agreement": "The 3 functionals agree on the sign. They span 0.51 eV, or 44% of r²SCAN+rVV10's value.", "log10_of_the_desorption_rate_per_s": {"about": "Only an estimate, which takes the binding energy for the barrier. Its prefactor of 1e16 per second is assumed, and could be off by two or three powers of ten. Each 0.1 eV of error in the energy is about another, and r²SCAN+rVV10 mostly binds too strongly, so the true rate is probably higher, and may lie outside the range. A reaction may come first.", "150 °C": {"r²SCAN+rVV10": 2, "range_over_the_functionals": [2, 8]}, "300 °C": {"r²SCAN+rVV10": 6, "range_over_the_functionals": [6, 10]}}, "in_r²SCAN+rVV10": {"geometry": {"about": "A bond here is a distance within 0.4 Å of the sum of two covalent radii, or 0.3 Å with H.", "binding": "Its N is bonded to 1 Cu of the surface.", "bonds_to_the_surface": {"adsorbate N (which had bonds to 1 C and 2 H) to surface Cu": {"ang": [2.21], "bond_index_ICOBI": [0.13]}}, "height_of_its_lowest_N_over_the_outermost_Cu_ang": 2.31, "its_most_changed_bonds_free_and_adsorbed_ang": {"C–N": [[1.39, 1.41]]}, "angles_free_and_adsorbed_deg": {"at its bonded N": [[112.3, 115.4, 115.4], [110.8, 114.4, 114.4]]}, "largest_move_in_the_slab_but_for_H_ang": {"Cu": 0.11}, "shortest_distance_to_its_periodic_images_ang": 4.71}, "parts_of_the_energy_eV": {"straining_the_slab": 0.06, "straining_the_adsorbate": 0.02, "between_its_periodic_images_without_the_slab": 0.0, "joining_the_two_in_those_shapes": -1.25}, "rVV10's_term_within_the_whole_eV": -0.6, "bader_charges_e": {"net_on_the_adsorbate's_atoms": 0.05, "at_its_closest_bonds_before_and_after": {"adsorbate N (which had bonds to 1 C and 2 H)": [-1.15, -1.15], "surface Cu": [-0.03, 0.12]}}, "dipole_of_the_free_adsorbate_debye": 1.7, "work_function_clean_and_covered_eV": [4.93, 3.61], "d_band_centre_of_the_clean_site_from_the_fermi_level_eV": {"Cu": -2.61}, "other_relaxed_structures": [{"binding": "3 of its C are each bonded to 1 Cu of the surface.", "closest_bonds": ["adsorbate C (which had bonds to 2 C and 1 H) to surface Cu, 2.35 Å", "adsorbate C (which had bonds to 2 C and 1 H) to surface Cu, 2.47 Å"], "energy_from_the_same_zero_eV": -1.14}, {"binding": "Its C is near enough to the surface's Cu for a long or partial bond.", "closest_bonds": ["adsorbate C (which had bonds to 2 C and 1 H) to surface Cu, 2.56 Å"], "energy_from_the_same_zero_eV": -1.05}], "structure": {"about": "In Å, from the slab's nearest atom, with z along the outward normal.", "cell_ang": [[10.07, 0.0, 0.0], [-5.035, 8.721, 0.0], [0.0, 0.0, 27.0]], "adsorbate": ["N 0.08 -0.06 2.20", "C 1.29 -0.71 2.52", "C 2.47 0.03 2.60", "C 3.69 -0.63 2.76", "C 3.74 -2.02 2.83", "C 2.56 -2.75 2.77", "C 1.33 -2.11 2.61", "H -0.75 -0.57 2.49", "H 0.03 0.91 2.50", "H 2.44 1.11 2.55", "H 4.60 -0.05 2.82", "H 4.69 -2.53 2.94", "H 2.58 -3.83 2.84", "H 0.41 -2.68 2.58"], "nearest_atoms_of_the_slab": ["Cu 0.00 0.00 0.00", "Cu 2.57 0.00 -0.10", "Cu 1.29 -2.22 -0.10", "Cu 3.84 -2.21 -0.10", "Cu 5.08 -0.01 -0.11", "Cu 2.55 -4.39 -0.11", "Cu 1.29 2.20 -0.13", "Cu -1.25 -2.21 -0.13", "Cu -1.24 2.19 -0.12", "Cu 3.81 2.18 -0.12", "Cu -2.51 -0.02 -0.12", "Cu 0.03 -4.38 -0.11", "Cu 6.34 -2.20 -0.10", "Cu 5.08 -4.38 -0.10"]}}, "as_the_other_functionals_relaxed_it": {"rev-vdW-DF2": {"lattice_longer_by_percent": 1.3, "bond_from_its_N_to_Cu_ang": 2.22}, "vdW-DF2": {"lattice_longer_by_percent": 5.4, "bond_from_its_N_to_Cu_ang": 2.4}}, "orbital_levels_from_the_vacuum_eV": {"about": "An empty level within 1.2 eV of the vacuum is left out.", "r²SCAN+rVV10": {"free_adsorbate": {"highest_filled": -5.13}}}, "runs_below": "They are those on the slab with its adsorbate, and any that ran out of memory. The references' had like inputs, and are left out with their warnings. The first steps were stopped after six on purpose, which the DFT code can call a failure.", "run_times": ["relaxations with a learned potential, and not DFT (78 atoms): 28 s on one shared H100.", "search for poses with the learned potential PET-MAD-S 1.6.0 and D3 (78 atoms): 1,266 s on 16 vCPUs (AMD EPYC).", "r²SCAN+rVV10 first steps from several poses in the DFT code, 3 runs (78 atoms): 329 to 988 s each on 8 vCPUs (AMD EPYC, Intel Xeon).", "r²SCAN+rVV10 relaxation, 5 runs (78 atoms): 170 to 647 s each on 8 vCPUs (AMD EPYC).", "r²SCAN+rVV10 single point, 3 runs (78 atoms): 185 to 347 s each on 16 vCPUs (AMD EPYC).", "rev-vdW-DF2 relaxation (78 atoms): 397 s on 8 vCPUs (AMD EPYC).", "rev-vdW-DF2 single point (78 atoms): 56 s on 16 vCPUs (AMD EPYC).", "vdW-DF2 relaxation (78 atoms): 521 s on 8 vCPUs (AMD EPYC).", "vdW-DF2 single point (78 atoms): 83 s on 16 vCPUs (AMD EPYC)."]}